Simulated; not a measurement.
{"film": "amorphous In–Ga–Zn oxide (In:Ga:Zn = 3:2:1)", "defect": "one F in place of an O", "series": "F atoms in place of O in amorphous In–Ga–Zn oxide (In:Ga:Zn = 3:2:1), from site to site", "method": "Plane-wave PAW DFT in our DFT code, at the one k-point (¼, ¼, ¼) and at the film's own fixed lattice. r²SCAN found the structures, with the middle of a smooth cutoff at 330 eV in the searches and then at 540 eV. HSE06, DD-PBE0 and HISS are single points at those structures, at 510 eV. DD-PBE0 has 1/ε∞ = 0.267 of exact exchange, by the film's calculated ε∞, and HISS is a double range-separated hybrid. An even number of electrons was relaxed without spin, and then tested for a lower magnetic state in r²SCAN, but not in the hybrids. \"HSE06, relaxed\" is no single point, but has each structure converged again in HSE06. At each charge DFT relaxed starting structures about the site. Where a first round of those gave a form of the wanted sort, with an even number of electrons, a learned potential proposed more. The lowest form of that sort was taken, which needn't be the lowest in the cell. Where hops were searched, it then settled, step by step, into any lower minimum that it reaches with its charge kept, either over less than 0.2 eV or, if that minimum is no hop away, by a way no higher than its lowest hop. The film wasn't annealed about it. At +1 it's the ion F⁻ at the chosen O's site, or within 2.5 Å of it. At −1, r²SCAN searched for a form that traps two further electrons on metals, of which one lies within 4.2 Å of that site or of the ion. Where there is none, or the level (+1/−1) lies over the conduction edge, it's a shallow donor as far as this search shows, and any such trap is at most metastable. Its starts had the ion at or beside its site, so that form and level are for an ion that has had no time to diffuse away. Parting into a neutral vacancy and a distant ion is often lower, and is estimated apart, where both were calculated. That adds the vacancy's formation energy to that of the added ion that is its cell's lowest in r²SCAN, with no interaction or barrier. Charge 0 wasn't searched, since all three traps of one electron that we tested gave it to the band in a larger cell. A formation energy has the Fermi level at the same method's conduction edge, counts F from ½F₂ and O from ½O₂ at rest, and has Kumagai and Oba's correction for a charge's images. A level (q/q′) is the Fermi level at which those charges' lowest forms tie. Unless they say otherwise, levels are counted from the same method's conduction edge in the perfect cell, with its atoms at rest, so a positive one is in the band. The valence edge is that cell's highest filled level, and a level under it means that the holes would rather be in the band. Two charges' forms may lie at different places, and what is calculated from both then includes the energy of that move. The edges are from a 2×2×2 mesh through Γ. Electrons that spread over more than a quarter of the atoms are the band's, and give no value. Atoms' charges and spins, lengths and harmonic wavenumbers are r²SCAN's, the last with all but the defect's own atoms held. A free energy adds the ideal gases, those atoms' modes and an O₂'s spin states, less the chosen O's three modes for each O of the film that those atoms include or replace, and no other change in the film's vibrations or edges. To see whether the glass itself had relaxed, each of r²SCAN's forms was undone and relaxed, which can miss a gain. A form one hop away wasn't, and may include one. It's the end of a hop that was recorded, and others may end lower. In, Ga and Zn count as bonded to O, F or N within 2.65, 2.35 and 2.5 Å, and to Cl within 0.35 more. Two anions are bonded within 2.1 Å, or 2.3 with Cl. A metal's count of O leaves out an added O₂. Its bond to O is broken or made if it passes that length by 0.15 Å on both sides. Coordinates are in Å from the middle of the defect's anions, or from the O that has most of a lone hole, as are a form's distances to the chosen site and to other forms. The film's change leaves out any atom that is added or taken out, with its bonds.", "film's_making": "The film is modelled by 8 cubic, periodic and stoichiometric cells of 174 atoms, with no surface and no hydrogen of their own. A learned potential cooled each from a melt, at 10 K/ps from 1,900 to 700 K, at no pressure. r²SCAN relaxed the cells to zero pressure, though a cube keeps a shear stress of about 1 GPa, and aged them: it put a vacancy (neutral, and +2) or a proton at each O, or a hydride beside each metal atom, relaxed, undid that and relaxed again, and kept any form that was over 0.04 eV lower with no O–O or metal–metal bond. A wider search can still find lower ones. A sputtered or ALD film isn't made so, and its structure may differ.", "known_errors": "At 30 sites of ten such defects in three compositions, r²SCAN's search was repeated with up to twice the starts and other random shakes. Of their 55 forms, 51 kept their energy within 0.05 eV. The other four differed by 0.3 to 0.5 eV (20 to 35% of r²SCAN's mean gap), two each way, so a search can miss a lower form. The two that fell were among the five traps beside F or Cl, so the level (+1/−1) may well be too high, there by 0.15 eV. In cells four times as large, relaxed again in r²SCAN at the lower cutoff and with no new search, 55 formation energies moved by 0.13 eV, and 39 levels by 0.12 (root mean squares; both about 9% of that gap). Those of charged added O, of two holes and of two trapped electrons moved by up to 0.5. At the same structures, 16 r²SCAN levels differed in VASP by 0.04 eV, and 47 formation energies by 0.08 (root mean squares; 3 and 6% of that gap). From each method's conduction edge, 27 two-electron levels of added O, and of N, F or Cl in an O's place, lay on average 0.60 eV higher in r²SCAN than in the RPA with G₀W₀'s edge, and 0.42 higher in HSE06 (20 and 14% of G₀W₀'s gap). DD-PBE0's and HISS's differed from the RPA's by 2 and 4% of it (root mean squares).", "lab_check": "No energy or level of this defect in an amorphous film was compared with a measurement, so those and their trends with composition are unchecked. In crystals, the enthalpies of making ZnF₂ and GaF₃ from their metals' oxides and F₂, with O₂ given off, were compared with measured ones, at 298 K and with r²SCAN's harmonic modes. HSE06's were 2.5% off (0.05 eV for each F; a root mean square), within our bar of 0.2 eV, r²SCAN's and DD-PBE0's 3%, and HISS's 6%. In crystalline In₂O₃ and ZnO, r²SCAN's search found no form that traps further electrons. That agrees with measured films of In₂O₃ and (Mg,Zn)O, in which F is a shallow donor, though most of their F gives no carrier. HSE06's gap of amorphous InGaZnO₄ is 21% under measured ones, and DD-PBE0's and HISS's are 8 to 9% over.", "cell": {"atoms": "In36 Ga24 Zn12 O102", "side_Å": 13.07, "film's_density_g/cm³": 6.15}, "site": "cell 1, site 157 (In2GaZn), an O that was chosen at random, apart from its cell's others", "that_O_in_the_perfect_film": {"its_metals_(and_how_many_O_each_has)": "Ga at 1.88 Å (4 O), Zn at 1.98 Å (4 O), In at 2.36 Å (5 O), In at 2.58 Å (5 O)", "Bader_charge_e": -1.29, "electron's_potential_energy_over_the_mean_at_O_eV": -0.31, "atoms_within_3.5_Å_of_it_xyz": "O 0.00 0.00 0.00; Ga -1.65 0.82 0.38; Zn 0.67 0.31 -1.84; In -0.10 -2.24 0.74; In 1.91 1.43 0.99; O 2.28 1.43 -1.04; O -1.98 0.74 2.19; O -1.92 2.31 -0.69; O -1.58 -0.64 -2.61; O 1.79 -2.02 1.56; O -2.10 -2.33 0.36; O 1.13 1.05 2.78; O -0.60 -1.72 2.73; O -3.33 0.08 -0.11; O 1.25 -1.27 -2.88; O -0.01 1.64 -3.09"}, "cell's_gap_eV": {"r²SCAN": 1.32, "HSE06": 2.41, "DD-PBE0": 3.26, "HISS": 3.31, "HSE06, relaxed": 2.5}, "calculated_static_permittivity_in_the_correction": 14.0, "charges": [{"charge": "+1", "starting_structures": "25", "it_is": "a fluoride ion", "its_anions": [{"atom": "F", "its_metals_(and_how_many_O_each_has)": "Ga at 1.90 Å (3 O), Zn at 2.16 Å (4 O)", "Bader_charge_e": -0.79}], "from_the_chosen_site_Å": 0.26, "film's_change": {"furthest_move": "In by 0.52 Å", "move_over_0.5_Å": "1 In"}, "atoms_within_3.5_Å_xyz": "F 0.00 0.00 0.00; Ga -1.60 0.87 0.55; Zn 1.06 0.36 -1.85; In 0.09 -2.58 0.88; O -1.38 -0.68 -2.44; O 2.46 1.39 -0.83; O -1.81 2.28 -0.57; O -1.70 0.73 2.35; O -1.89 -2.40 0.51; O -3.18 0.01 0.09; In 2.51 1.71 1.21; O 1.95 -2.10 1.62; O 1.44 1.04 2.79; O 1.46 -1.32 -2.71; O 0.17 1.64 -2.95; O -0.40 -1.80 2.84; In -2.76 -1.64 -1.24", "its_own_atoms'_wavenumbers_cm⁻¹": [391, 229, 169], "formation_energy_eV": {"r²SCAN": -0.92, "HSE06": -0.82, "DD-PBE0": -0.47, "HISS": -0.53, "HSE06, relaxed": -0.75}, "of_which_the_images'_correction_in_r²SCAN_eV": 0.11, "to_add_for_a_free_energy_eV": {"against": "1 bar of F₂ and 0.2 bar of O₂", "100 °C": -0.06, "250 °C": -0.09, "400 °C": -0.12}}, {"charge": "−1", "starting_structures": "45, of which 29 shared their charge with a band, or had no bond to hold it", "it_is": "a fluoride ion, with two electrons trapped near it", "its_anions": [{"atom": "F", "its_metals_(and_how_many_O_each_has)": "Zn at 2.12 Å (4 O), In at 2.14 Å (4 O)", "Bader_charge_e": -0.81}], "trapped_electrons": {"of_the_highest_filled_level": "In with 3 O has 20% (and gains 0.64 e), Ga with 3 O has 16% (and gains 0.49 e)", "closest_of_those_metals": "In–Ga at 2.61 Å, against 3.66 in the perfect film"}, "from_the_chosen_site_Å": 0.85, "film's_change": {"furthest_move": "In by 1.15 Å", "move_over_0.5_Å": "1 In, 1 Ga, 2 O and 1 Zn", "bonds_broken": "1 In–O and 1 Ga–O", "bonds_made": "1 In–O, 2 Ga–O and 1 Zn–O"}, "atoms_within_3.5_Å_xyz": "F 0.00 0.00 0.00; Zn 0.84 1.04 -1.65; In -0.39 -1.78 1.12; In 0.55 2.47 1.23; O 0.99 -0.68 -2.55; Ga -1.96 1.89 0.81; O 1.47 -1.51 2.04; O 2.00 2.16 -0.44; O -1.95 -0.02 -2.29; O -2.43 -1.65 0.85; O -0.90 -2.54 -1.48; Ga -0.71 -1.30 -2.84; O -0.88 -1.03 3.10; In -3.20 -0.85 -0.91; O -0.39 2.30 -2.56", "its_own_atoms'_wavenumbers_cm⁻¹": [358, 187, 139], "trapped_electrons'_Kohn–Sham_level_from_the_conduction_edge_eV": {"r²SCAN": -0.75, "HSE06": -1.41, "DD-PBE0": -2.21, "HISS": -2.0, "HSE06, relaxed": -1.51}, "formation_energy_eV": {"r²SCAN": 0.62, "HSE06": 0.38, "DD-PBE0": 0.02, "HISS": 0.13, "HSE06, relaxed": 0.35}, "of_which_the_images'_correction_in_r²SCAN_eV": 0.1, "to_add_for_a_free_energy_eV": {"against": "1 bar of F₂ and 0.2 bar of O₂", "100 °C": -0.08}}], "between_the_charges'_forms_in_r²SCAN_Å": {"+1 and −1": 0.9}, "levels_from_the_conduction_edge_eV": {"(+1/−1)": {"r²SCAN": 0.77, "HSE06": 0.6, "DD-PBE0": 0.24, "HISS": 0.33, "HSE06, relaxed": 0.55}}, "stablest_of_these_charges_at_the_conduction_edge,_before_any_hop": {"r²SCAN": "+1", "HSE06": "+1", "DD-PBE0": "+1", "HISS": "+1", "HSE06, relaxed": "+1"}, "those_methods_agree_on_it": true, "formation_energy_of_this_site's_bare_vacancy,_before_any_settling_elsewhere,_by_charge_eV": {"+2": {"r²SCAN": 3.95, "HSE06": 4.05, "DD-PBE0": 4.8, "HISS": 5.05, "HSE06, relaxed": 4.15}, "0": {"r²SCAN": 4.28, "HSE06": 4.05, "DD-PBE0": 4.09, "HISS": 4.47, "HSE06, relaxed": 4.07}}, "energy_of_filling_it_from_½F₂,_with_electrons_at_the_conduction_edge_eV": {"from charge 0 to +1": {"r²SCAN": -5.2, "HSE06": -4.87, "DD-PBE0": -4.56, "HISS": -5.0, "HSE06, relaxed": -4.82}, "from charge +2 to +1": {"r²SCAN": -4.86, "HSE06": -4.87, "DD-PBE0": -5.26, "HISS": -5.57, "HSE06, relaxed": -4.9}}, "if_it_parts_into_that_vacancy_and_a_distant_ion": {"added_ions_compared_in_this_cell": 2, "formation_energy_of_the_lowest_at_−1_eV": {"r²SCAN": -3.15, "HSE06": -3.1, "DD-PBE0": -3.5, "HISS": -3.74, "HSE06, relaxed": -3.13}, "its_sum_with_the_neutral_vacancy's_eV": {"r²SCAN": 1.14, "HSE06": 0.96, "DD-PBE0": 0.59, "HISS": 0.73, "HSE06, relaxed": 0.94}, "that_sum_over_the_searched_form_at_−1_eV": {"r²SCAN": 0.52, "HSE06": 0.58, "DD-PBE0": 0.58, "HISS": 0.6, "HSE06, relaxed": 0.59}, "level_(+1/−1)_with_that_sum,_from_the_conduction_edge_eV": {"r²SCAN": 1.03, "HSE06": 0.89, "DD-PBE0": 0.53, "HISS": 0.63, "HSE06, relaxed": 0.85}}, "notes": ["At charge −1, the film doesn't go back once the defect is undone, but in r²SCAN stays 0.87 eV over where it began.", "In r²SCAN, HSE06, DD-PBE0, HISS and relaxed HSE06 it's a shallow donor here, unless the ion can leave its site behind, and this form at −1 is at most metastable."], "note_on_the_runs": "A run of rough relaxations has up to four, with the time of all and the steps of the longest.", "run_times": ["rough r²SCAN relaxations of a search, in our DFT code, 29 runs (174 atoms): 77 to 3,113 s each on 4 vCPUs (AMD EPYC, Intel Xeon).", "relaxations with a learned potential, and not DFT (174 atoms): 7 s on one shared H100.", "r²SCAN relaxation and single point, in our DFT code, 3 runs (174 atoms): 253 to 416 s each on 8 vCPUs (AMD EPYC, Intel Xeon).", "single points in HSE06, DD-PBE0, HISS, with the search for lower states, in our DFT code, 2 runs (174 atoms): 43 to 53 s each on one H100.", "HSE06 relaxation and single point, in our DFT code, 2 runs (174 atoms): 31 to 38 s each on one H100.", "r²SCAN force constants by finite differences, in our DFT code, 3 runs (174 atoms): 286 to 354 s each on 8 vCPUs (AMD EPYC).", "the molecule F₂ in each method, with its modes, in our DFT code (2 atoms): 270 s on 8 vCPUs (AMD EPYC).", "the molecule O₂ in each method, in our DFT code (2 atoms): 291 s on 8 vCPUs (AMD EPYC).", "rough r²SCAN relaxations of a search, in our DFT code (174 atoms): 8 s on one H200.", "r²SCAN relaxation and single point, in our DFT code (174 atoms): 12 s on one H200.", "single points in HSE06, DD-PBE0, HISS, with the search for lower states, in our DFT code (174 atoms): 38 s on one H200.", "HSE06 relaxation and single point, in our DFT code (174 atoms): 20 s on one H200.", "single points in r²SCAN, HSE06, DD-PBE0, HISS, with the search for lower states, in our DFT code (174 atoms): 121 s on one H200.", "single points in HSE06, with the search for lower states, in our DFT code (174 atoms): 51 s on one H200."]}